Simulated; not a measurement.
{"formula": "Ho6RhBi2", "space_group": "P-62m", "property": "a calculation that gave no result", "of": {"calculation": "the Raman spectrum"}, "method": {"name": "the Raman spectrum, for the crystal as relaxed in r²SCAN+rVV10", "program": "our DFT code"}, "notes": ["The remaining notes are on the crystal's structure and ground state.", "Ho is calculated as trivalent, with its 4f electrons held in the core, so their moment and levels are left out. Its PAW file is pslibrary's, regenerated with an added f projector that was set by agreement with VASP.", "The ground state's values with spin–orbit coupling are our DFT code's without it, plus the changes that VASP finds in r²SCAN, since our DFT code can't add it with our PAW files that hold 4f electrons in the core.", "r²SCAN+rVV10 can give a metal moments that are too large, or that the real one lacks, and can choose the wrong order."], "structure": {"cell": {"a": 8.279, "c": 4.094}, "sites": [["Ho", "3f", 0.3956, 0, 0], ["Ho", "3g", 0.7622, 0, 0.5], ["Rh", "1a", 0, 0, 0], ["Bi", "2d", "1/3", "2/3", 0.5]], "relaxed_in": "r²SCAN+rVV10", "starting_structure": "a calculated one from the Materials Project"}, "ground_state": {"method": "r²SCAN+rVV10", "program": "our DFT code", "energy_above_hull_meV_per_atom": 10, "magnetic_order_without_4f_moments": "ferromagnetic"}, "notes_on_the_results": {"notes": ["The electrons settled in another magnetic state.", "The remaining notes are on the crystal's structure and ground state.", "Its lanthanide's own metal may have a lower magnetic order or stacking than we have counted, which could raise the energy above the hull slightly."]}, "run_times": {"this_calculation": ["Our DFT code, r²SCAN+rVV10 finite-difference Γ-point phonons with their ground state (9 atoms, 432 k-points, spin-polarised): 18 min on 16 vCPUs (Intel Xeon)."]}}